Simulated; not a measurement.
{"formula": "Hg7InS6Cl5", "space_group": "P-1", "property": "a calculation that gave no result", "of": "relaxed structure and ground state", "method": {"name": "r²SCAN", "program": "ABINIT 10.8.3", "in_general": "The crystal is relaxed with density functional theory in ABINIT, a plane-wave PAW code, using r²SCAN, a meta-GGA functional, with spin. DFT starts from a learned potential's guess (PET-MAD or PET-OMat) where that lies near the starting structure, and from the starting structure too where the guess goes far. A few collinear magnetic orders are tried wherever a moment survives, and the relaxation keeps the starting symmetry unless such an order lowers it. All this is at 0 K, for perfectly ordered crystals, without zero-point energy, spin–orbit coupling, a Hubbard U or long-range dispersion forces. ABINIT's PAW files are the JTH set, which was made with PBE."}, "notes": ["Its times may leave out other runs that it had begun."], "structure": {"relaxed_in": null, "starting_structure": "a measured one from the Crystallography Open Database", "before_relaxation": {"space_group": "P-1", "cell": {"a": 7.374, "b": 10.452, "c": 13.752, "alpha": 109.41, "beta": 105.26, "gamma": 93.75}, "sites": [["Hg", "1a", 0, 0, 0], ["Hg", "1h", 0.5, 0.5, 0.5], ["Hg", "2i", 0.0148, 0.3855, 0.6596], ["Hg", "2i", 0.2109, 0.3607, 0.9411], ["Hg", "2i", 0.2867, 0.1203, 0.5649], ["Hg", "2i", 0.3077, 0.7033, 0.9374], ["Hg", "2i", 0.3717, 0.9579, 0.2282], ["Hg", "2i", 0.3756, 0.4559, 0.2281], ["In", "2i", 0.1152, 0.8596, 0.675], ["S", "2i", 0.0421, 0.4943, 0.851], ["S", "2i", 0.1317, 0.2855, 0.5098], ["S", "2i", 0.1322, 0.8337, 0.0635], ["S", "2i", 0.3645, 0.6214, 0.3912], ["S", "2i", 0.3704, 0.2683, 0.071], ["S", "2i", 0.3945, 0.9292, 0.6024], ["Cl", "2i", 0.0248, 0.9227, 0.3256], ["Cl", "2i", 0.1414, 0.2077, 0.2518], ["Cl", "2i", 0.2512, 0.6418, 0.6649], ["Cl", "2i", 0.3202, 0.9719, 0.8652], ["Cl", "2i", 0.4873, 0.3219, 0.8307]]}}, "notes_on_the_results": {"notes": ["Our own script stopped ABINIT's run of band energies, because its log had been silent for 30 minutes. But ABINIT logs only the first k-point of such a run, so it was probably still working. That is listed as an error, though the stop was ours."]}, "run_times": {"this_calculation": ["The learned potential PET-MAD, first guess at the structure, which DFT may not use (38 atoms): 15 s on 4 vCPUs (AMD EPYC).", "ABINIT, r²SCAN single point (38 atoms, 8 k-points, spin-polarised, light settings): 38 min on 16 vCPUs (AMD EPYC).", "The learned potential PET-OMat, finite-difference Hessian to precondition DFT's relaxation, 2 runs (38 atoms): 15 to 16 s each on 4 vCPUs (Intel Xeon).", "ABINIT, r²SCAN relaxation, 2 runs (38 atoms): 2.7 h (24 k-points, 3 steps) and 3.6 h (8 k-points, 8 steps) on 16 vCPUs (AMD EPYC).", "ABINIT, r²SCAN single point with band energies, unfinished, 2 runs (38 atoms): 51 min (12 k-points) and 79 min (24 k-points) on 16 vCPUs (AMD EPYC).", "Together these used 145 vCPU-hours."]}}